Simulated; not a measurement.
{"formula": "Mg2Ir2Si", "space_group": "Immm", "property": "electric field gradients and quadrupole couplings", "method": {"name": "r²SCAN", "program": "dft", "known_error": "These runs use's own PAW data, which differ from the ground state's."}, "notes": ["The gradients are for atoms at rest. Vzz is the tensor's principal value of largest size. A coupling is the size of eQVzz/h, for the isotope's tabulated quadrupole moment Q (Stone, IAEA, INDC(NDS)-0833, 2021).", "Spin–orbit coupling is left out, which can move the gradients at and beside Ir. In our tests it moved some heavy elements' by next to nothing, and Bi's in Bi₂Se₃ by over half."], "caution": "Some of these results are doubtful; see the notes after them.", "values": {"sites": {"Mg": {"Vzz_1e21_V_per_m2": -1.47, "asymmetry": 0.55, "isotope": "25Mg", "quadrupole_coupling_size_MHz": 7.06, "highest_NQR_line_MHz": 2.01}, "Ir": {"Vzz_1e21_V_per_m2": -40.5, "asymmetry": 0.09, "Vzz_axis": "along b", "isotope": "191Ir", "quadrupole_coupling_size_MHz": 799, "highest_NQR_line_MHz": 400}, "Si": {"Vzz_1e21_V_per_m2": 9.41, "asymmetry": 0.44}}}, "structure": {"cell": {"a": 3.659, "b": 5.501, "c": 8.225}, "sites": [["Mg", "4i", 0, 0, 0.2955], ["Ir", "4g", 0, 0.2619, 0], ["Si", "2b", 0, 0.5, 0.5]], "relaxed_in": "r²SCAN", "starting_structure": "a calculated one from the Alexandria database"}, "ground_state": {"method": "r²SCAN", "program": "dft", "energy_above_hull_meV_per_atom": 12, "magnetic_order": "none"}, "notes_on_the_results": {"notes": ["By Löwdin's projections in the DFT code, Ir's d orbitals hold 8.42 electrons, and dxy + dx²−y² − (dxz + dyz)/2 − dz² is +0.23, with z along the axis of Vzz. These counts move charge from anions to cations, so they compare only between sites with like neighbours, and to about 0.03 electron. A positive imbalance makes Vzz more positive, but uneven p orbitals, which aren't counted, often outweigh it.", "The gradient at Ir is less sure than the known error says.", "At Mg and Si, a coarser mesh of k-points may change the gradient by up to a quarter, or by 0.04 × 10²¹ V/m² where it is small.", "The remaining notes are on the crystal's structure and ground state.", "The crystal lies 12 meV per atom above another structure of this formula, one from our own calculations in space group C2/m."]}, "run_times": {"this_property": ["r²SCAN single point with electric field gradients (5 atoms, 5,184 k-points): 72 s on 4 vCPUs (Intel Xeon).", "r²SCAN single point with electric field gradients on a coarser k-mesh as a check (5 atoms, 2,304 k-points): 38 s on 4 vCPUs (Intel Xeon).", "r²SCAN single point (5 atoms, 1,080 k-points): 15 s on 4 vCPUs (AMD EPYC).", "Together these used 8.3 vCPU-minutes."]}}